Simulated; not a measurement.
{"material": "amorphous Si₆₉Ba₂₅Al₆ oxide", "family": "silicate glasses and oxynitrides", "design": {"base": "Si", "second": "Ba", "second_percent": 25, "third": "Al", "third_percent": 6, "fourth": null, "fourth_percent": 0, "nitrogen": 0}, "nominal_atomic_percent": {"Al": 2.21, "Ba": 9.19, "O": 63.24, "Si": 25.37}, "method": "One cell of this glass, which learned potentials quenched from the melt and DFT then relaxed. One cell's values scatter about the glass's. Springs kept the hot anions from pairing. So fast a quench leaves more disorder than a real glass has, and the composition may really crystallise or unmix. VASP then calculated the cells in r²SCAN+rVV10 at one k-point, without spin. A cell counts as relaxed if no force is over 0.15 eV/Å. A learned potential proposes how the ions follow a strain or a field, and directions in which it slides are pinned. That can leave one cell's modulus a fifth too high. The moduli are Voigt's averages, an upper bound. Neighbours are counted within 1.32 times the cation's usual distance to its three nearest anions, and their means are over the cations. The mean bond length averages each kind of bond's median. The formation energy is from the elements' crystals and molecules, whose runs had their own cutoff and k-meshes, with no correction. The electrons' responses are plain r²SCAN's. The spectrum is of independent electrons on a finer mesh, with the empty bands raised by HSE06's shift. Tauc's line is fitted where α is 30,000 to 200,000 per cm, and no gap is given where it ends well below the cells' lowest transitions. The index is at 633 nm, from ε∞ in a finite field, with that spectrum's dispersion.", "check_against_measurements": {"summary": "Against measurements on dense films and bulk glasses of oxides and oxynitrides, this method's mean error, and its root-mean-square error in a change, were: density 1% low and 5% (45 cases); Young's modulus 18% low and 21% (29 cases); index 1% high and 3% (34 cases); dielectric constant κ 3% low and 37% (76 cases); Tauc gap 13% low and 23% (31 cases, and 1 with no value). Over amorphous materials of all sorts, they were 1% high and 2% for 50 bond lengths, and 1% high and 13% for 53 coordination numbers. No formation energy or thermal conductivity was compared.", "properties": {"density": {"bar": "met", "least_change_taken_as_resolved": "12%"}, "Young's modulus": {"bar": "missed, with an error in a change of 21% (23% among films), against a bar of 11% and 64% for predicting no change", "least_change_taken_as_resolved": "26%"}, "refractive index": {"bar": "missed, with an error in a change of 4.1% among films, against a bar of 3.5% and 19% for predicting no change", "least_change_taken_as_resolved": "7%"}, "dielectric constant κ": {"bar": "missed, with an error in a change of 37% (45% among films), against a bar of 15% and 90% for predicting no change", "least_change_taken_as_resolved": "57%"}, "Tauc gap": {"bar": "missed, with an error in a change of 23%, against a bar of 9% and 39% for predicting no change", "least_change_taken_as_resolved": "26%"}, "mean bond length": {"bar": "missed, with an error in a change of 2.7% among films, against a bar of 2% and 22% for predicting no change", "least_change_taken_as_resolved": "4%"}, "mean coordination number": {"bar": "missed, with an error in a change of 13% (15% among films), against a bar of 10% and 69% for predicting no change", "least_change_taken_as_resolved": "17%"}}}, "atoms_in_the_cell": {"Al": 2, "Ba": 9, "O": 62, "Si": 25}, "density_g_per_cm3": 3.146, "youngs_modulus_gpa": 55.89, "mean_coordination": 4.75, "mean_bond_length_angstrom": 2.074, "formation_energy_ev_per_atom": -3.1, "static_dielectric_constant": 7.067, "refractive_index": 1.558, "tauc_gap_ev": 6.293, "bulk_modulus_gpa": 36.737, "shear_modulus_gpa": 22.42, "electronic_dielectric_constant": 2.392, "hse06_gap_between_levels_at_gamma_ev": 5.349, "failures": [], "structure_from_the_learned_potential": {"cubic_cell_side_angstrom": 11.653, "positions_angstrom": {"Al": [[1.143, 2.681, 2.561], [3.248, 1.929, 6.567]], "Ba": [[4.923, 3.765, 10.083], [9.931, 7.67, 11.647], [7.373, 6.45, 8.713], [2.217, 5.686, 4.487], [4.277, 9.629, 5.21], [4.748, 0.136, 1.403], [11.371, 6.868, 7.941], [6.858, 1.368, 5.139], [2.445, 6.91, 11.123]], "O": [[4.98, 8.041, 1.057], [3.679, 2.442, 0.714], [6.23, 8.64, 3.253], [1.217, 1.38, 3.705], [9.072, 1.132, 10.146], [10.328, 7.877, 5.357], [0.293, 9.704, 7.45], [4.763, 2.814, 6.256], [9.367, 5.142, 7.567], [6.047, 6.138, 2.588], [6.731, 10.938, 6.428], [3.053, 11.073, 3.127], [9.614, 5.212, 1.363], [10.814, 5.277, 5.456], [6.181, 4.377, 7.886], [7.244, 7.683, 11.145], [1.303, 10.761, 5.134], [4.541, 10.976, 9.382], [8.622, 3.691, 5.417], [8.495, 6.174, 4.539], [1.953, 10.617, 9.187], [0.503, 2.753, 8.596], [10.681, 2.879, 6.513], [6.634, 11.199, 3.31], [1.126, 1.928, 0.966], [8.938, 10.254, 10.892], [11.022, 11.079, 9.54], [2.655, 3.662, 2.771], [0.011, 4.022, 2.666], [0.381, 6.204, 0.952], [6.602, 9.386, 8.618], [10.347, 10.524, 5.63], [10.862, 6.507, 3.188], [3.173, 1.217, 8.181], [8.282, 9.707, 1.756], [4.186, 9.007, 7.582], [2.819, 0.704, 10.804], [2.735, 4.145, 8.196], [8.649, 11.026, 8.327], [0.261, 8.608, 9.881], [3.362, 0.686, 5.324], [7.913, 0.511, 0.746], [8.947, 5.471, 10.524], [1.954, 6.451, 6.983], [3.924, 6.24, 9.044], [6.359, 10.102, 0.096], [5.276, 3.587, 2.299], [0.821, 5.32, 9.571], [7.604, 4.115, 3.097], [6.267, 4.748, 5.232], [8.881, 2.987, 0.188], [2.147, 3.251, 10.523], [3.829, 5.089, 0.696], [7.071, 4.758, 0.591], [8.478, 9.418, 4.259], [3.894, 7.454, 3.492], [4.163, 5.404, 6.447], [4.82, 8.573, 10.252], [1.692, 2.685, 6.22], [0.171, 0.631, 6.996], [6.552, 2.036, 10.803], [8.496, 8.944, 6.857]], "Si": [[0.402, 2.24, 7.058], [9.406, 9.219, 5.529], [9.854, 4.238, 6.379], [6.46, 4.676, 2.076], [1.451, 3.921, 9.207], [0.161, 10.849, 6.276], [3.161, 5.719, 7.752], [7.884, 10.583, 0.442], [9.445, 11.307, 9.694], [11.141, 5.373, 1.964], [7.722, 4.745, 4.574], [5.203, 7.522, 2.604], [10.098, 6.457, 4.589], [4.949, 9.465, 8.865], [7.541, 10.148, 7.532], [3.788, 3.825, 1.636], [8.025, 1.739, 11.25], [0.484, 9.974, 9.084], [5.934, 8.496, 11.443], [3.111, 0.084, 9.299], [7.374, 9.798, 3.156], [5.365, 4.306, 6.535], [2.286, 2.041, 11.559], [2.211, 0.226, 4.225], [8.679, 4.595, 0.16]]}}, "structure_relaxed_by_dft": {"cubic_cell_side_angstrom": 11.635, "positions_angstrom": {"Al": [[1.129, 2.668, 2.575], [3.249, 1.931, 6.546]], "Ba": [[4.913, 3.788, 10.082], [9.915, 7.671, 0.029], [7.35, 6.453, 8.71], [2.178, 5.681, 4.495], [4.299, 9.594, 5.195], [4.777, 0.171, 1.377], [11.327, 6.863, 7.948], [6.791, 1.369, 5.112], [2.435, 6.925, 11.103]], "O": [[4.957, 8.031, 1.062], [3.663, 2.449, 0.722], [6.224, 8.613, 3.25], [1.22, 1.36, 3.706], [9.027, 1.132, 10.108], [10.329, 7.857, 5.35], [0.301, 9.681, 7.446], [4.745, 2.832, 6.219], [9.335, 5.144, 7.548], [6.048, 6.124, 2.578], [6.717, 10.894, 6.398], [3.077, 11.056, 3.104], [9.584, 5.207, 1.368], [10.802, 5.257, 5.448], [6.162, 4.375, 7.875], [7.224, 7.664, 11.141], [1.33, 10.722, 5.127], [4.546, 10.967, 9.376], [8.608, 3.678, 5.402], [8.489, 6.165, 4.515], [1.958, 10.601, 9.184], [0.522, 2.739, 8.587], [10.663, 2.868, 6.519], [6.622, 11.178, 3.295], [1.111, 1.933, 0.971], [8.926, 10.233, 10.861], [11.011, 11.079, 9.517], [2.639, 3.653, 2.784], [11.629, 4.004, 2.678], [0.383, 6.162, 0.935], [6.587, 9.361, 8.603], [10.342, 10.501, 5.622], [10.853, 6.494, 3.175], [3.173, 1.219, 8.158], [8.272, 9.678, 1.751], [4.156, 8.993, 7.577], [2.816, 0.718, 10.785], [2.738, 4.151, 8.182], [8.647, 10.989, 8.298], [0.252, 8.6, 9.886], [3.376, 0.682, 5.313], [7.918, 0.51, 0.747], [8.949, 5.48, 10.499], [1.934, 6.456, 6.985], [3.926, 6.237, 9.04], [6.351, 10.089, 0.095], [5.264, 3.573, 2.302], [0.823, 5.326, 9.551], [7.596, 4.091, 3.083], [6.261, 4.763, 5.219], [8.876, 2.987, 0.171], [2.152, 3.265, 10.514], [3.816, 5.101, 0.721], [7.055, 4.74, 0.573], [8.468, 9.386, 4.253], [3.881, 7.429, 3.497], [4.153, 5.425, 6.433], [4.801, 8.565, 10.242], [1.697, 2.694, 6.202], [0.195, 0.624, 6.977], [6.517, 2.03, 10.819], [8.488, 8.904, 6.85]], "Si": [[0.412, 2.233, 7.045], [9.402, 9.195, 5.522], [9.833, 4.224, 6.373], [6.451, 4.661, 2.064], [1.454, 3.923, 9.195], [0.179, 10.82, 6.262], [3.153, 5.73, 7.744], [7.881, 10.565, 0.439], [9.43, 11.292, 9.668], [11.119, 5.349, 1.958], [7.713, 4.734, 4.555], [5.189, 7.499, 2.603], [10.094, 6.442, 4.579], [4.935, 9.451, 8.854], [7.53, 10.115, 7.51], [3.772, 3.825, 1.651], [8.005, 1.739, 11.236], [0.486, 9.962, 9.077], [5.912, 8.485, 11.435], [3.113, 0.091, 9.286], [7.365, 9.772, 3.151], [5.35, 4.319, 6.517], [2.274, 2.048, 11.546], [2.227, 0.211, 4.212], [8.668, 4.593, 0.147]]}}, "run_times": ["melt and quench on the learned potential PET-MAD-S 1.6 (with VASP's single points, to correct its pressure), 6 runs (98 atoms): 7,192 to 8,892 s each on 4 vCPUs (AMD EPYC).", "r²SCAN+rVV10 relaxation in VASP, 6 runs (98 atoms): 492 to 1,660 s each on 16 vCPUs (AMD EPYC, Intel Xeon).", "r²SCAN response to a field in VASP, 4 runs (98 atoms): 701 to 2,454 s each on 16 vCPUs (AMD EPYC, Intel Xeon).", "r²SCAN+rVV10 force constants in VASP, 4 runs (98 atoms): 549 to 1,303 s each on 16 vCPUs (AMD EPYC).", "r²SCAN+rVV10 elastic constants in VASP, 6 runs (98 atoms): 777 to 2,024 s each on 16 vCPUs (AMD EPYC, Intel Xeon).", "HSE06 levels in VASP, 4 runs (98 atoms): 221 to 315 s each on 16 vCPUs (AMD EPYC).", "r²SCAN optical spectrum in VASP, 4 runs (98 atoms): 522 to 924 s each on 16 vCPUs (AMD EPYC, Intel Xeon)."]}